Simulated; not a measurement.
{"formula": "C17H15BrO2S", "space_group": "P-1", "property": "relaxed structure and formation energy", "method": {"name": "r²SCAN+rVV10", "program": "dft", "known_error": "On molecular and organic crystals with hydrogen in our tests, none with a Hubbard U, it put 14 formation energies 0.1 eV per atom below their measured enthalpies, and made volumes 5% too small, on average. Its competing phases and elements may have used any of our builds. Put on one zero, their energies agreed within 0.13 meV per atom in nine of ten, but about one magnetic run in fifty ended in another state."}, "notes": ["The hull is built from a list of measured and predicted phases of these elements, in the same method. Most of those were relaxed by a learned potential and then loosely by DFT, which in a few left the potential's cell as it was.", "The formation energy leaves out zero-point energy, which matters with so much hydrogen.", "The cohesive energy is relative to free atoms, and not to free molecules.", "An organic compound can lie far above the hull and still keep, since its bonds change only over high barriers.", "The groups are judged by their atoms' distances, and leave out bonds to metals.", "A label such as C1 counts that element's sites, in the structure's order.", "The formation energy is relative to graphite, H₂ molecules, O₂ molecules, orthorhombic S₈ and solid Br₂.", "Our list of phases has no other structure of this formula, so none was compared.", "In a crystal of molecules, the gap in r²SCAN+rVV10 was typically 35 to 45% narrower than by G₀W₀ in our tests."], "structure": {"cell": {"a": 7.523, "b": 9.625, "c": 10.95, "alpha": 75.27, "beta": 80.81, "gamma": 67.88}, "sites": [["C", "2i", 0.0096, 0.3289, 0.1778], ["C", "2i", 0.0255, 0.4336, 0.3655], ["C", "2i", 0.0559, 0.3065, 0.3012], ["C", "2i", 0.0467, 0.2036, 0.1229], ["C", "2i", 0.1379, 0.1547, 0.3621], ["C", "2i", 0.1301, 0.0523, 0.1842], ["C", "2i", 0.1765, 0.0283, 0.3086], ["C", "2i", 0.2605, 0.8973, 0.4064], ["C", "2i", 0.2689, 0.9515, 0.5096], ["C", "2i", 0.3027, 0.9683, 0.7255], ["C", "2i", 0.342, 0.8805, 0.6332], ["C", "2i", 0.3749, 0.9014, 0.8433], ["C", "2i", 0.434, 0.3129, 0.6822], ["C", "2i", 0.4414, 0.3252, -0.0036], ["C", "2i", 0.4763, 0.3417, 0.2167], ["C", "2i", 0.4546, 0.7245, 0.6643], ["C", "2i", 0.4856, 0.7454, 0.8748], ["H", "2i", 0.0177, 0.4551, 0.6994], ["H", "2i", 0.053, 0.5552, 0.8763], ["H", "2i", 0.0829, 0.5659, 0.555], ["H", "2i", 0.1582, 0.4181, 0.4042], ["H", "2i", 0.1533, 0.9579, 0.14], ["H", "2i", 0.2112, 0.0881, 0.7049], ["H", "2i", 0.3416, 0.971, 0.9136], ["H", "2i", 0.3565, 0.4471, -0.0128], ["H", "2i", 0.3484, 0.3048, 0.6145], ["H", "2i", 0.3513, 0.2683, 0.9762], ["H", "2i", 0.3871, 0.4624, 0.1961], ["H", "2i", 0.3719, 0.4251, 0.7075], ["H", "2i", 0.4386, 0.6872, 0.0761], ["H", "2i", 0.4465, 0.2207, 0.7659], ["H", "2i", 0.5096, 0.3462, 0.4053], ["O", "2i", 0.1943, 0.1088, 0.4827], ["O", "2i", 0.2121, 0.7039, 0.2946], ["S", "2i", 0.3286, 0.705, 0.3926], ["Br", "2i", 0.0227, 0.7555, 0.0463]], "relaxed_in": "r²SCAN+rVV10", "before_relaxation": {"source": "a measured one from the Crystallography Open Database", "space_group": "P-1", "cell": {"a": 7.638, "b": 9.517, "c": 11.241, "alpha": 75.51, "beta": 84.85, "gamma": 71.63}, "sites": [["C", "2i", 0.0071, 0.3212, 0.1792], ["C", "2i", 0.0091, 0.423, 0.368], ["C", "2i", 0.0496, 0.2982, 0.3013], ["C", "2i", 0.0519, 0.1999, 0.1217], ["C", "2i", 0.138, 0.1479, 0.3591], ["C", "2i", 0.1402, 0.0508, 0.1808], ["C", "2i", 0.1834, 0.0257, 0.3038], ["C", "2i", 0.27, 0.8948, 0.3997], ["C", "2i", 0.2731, 0.9455, 0.5029], ["C", "2i", 0.2903, 0.956, 0.7188], ["C", "2i", 0.3434, 0.8752, 0.6267], ["C", "2i", 0.3604, 0.8913, 0.8354], ["C", "2i", 0.4442, 0.2945, 0.6906], ["C", "2i", 0.4439, 0.3233, 0.0066], ["C", "2i", 0.4659, 0.3359, 0.2251], ["C", "2i", 0.4677, 0.7279, 0.6569], ["C", "2i", 0.4827, 0.7449, 0.8661], ["H", "2i", 0.0309, 0.478, 0.6908], ["H", "2i", 0.0535, 0.5787, 0.8661], ["H", "2i", 0.089, 0.5862, 0.5708], ["H", "2i", 0.1207, 0.415, 0.4093], ["H", "2i", 0.1696, 0.97, 0.1399], ["H", "2i", 0.2057, 0.0559, 0.701], ["H", "2i", 0.324, 0.9484, 0.8966], ["H", "2i", 0.3579, 0.4255, 0.0027], ["H", "2i", 0.3613, 0.2832, 0.6344], ["H", "2i", 0.3794, 0.2591, 0.9851], ["H", "2i", 0.3837, 0.4368, 0.2061], ["H", "2i", 0.3884, 0.3906, 0.7158], ["H", "2i", 0.4536, 0.67, 0.0514], ["H", "2i", 0.4645, 0.2094, 0.7633], ["H", "2i", 0.4931, 0.3286, 0.4045], ["O", "2i", 0.1927, 0.1011, 0.4794], ["O", "2i", 0.2176, 0.6966, 0.2939], ["S", "2i", 0.3401, 0.7048, 0.3854], ["Br", "2i", 0.0164, 0.7573, 0.0449]]}}, "values": {"formation_energy_eV_per_atom": -0.095, "energy_above_hull_meV_per_atom": 201, "cohesive_energy_eV_per_atom": 4.99, "band_gap_eV": 2.9, "gap_is_direct": false, "least_direct_gap_eV": 2.93, "density_g_per_cm3": 1.7, "volume_Å3_per_atom": 9.84, "magnetic_order": "none", "covalent_groups_of_non_metals_per_formula_unit": {"C17H15BrO2S": 1}, "dimensions_of_bonding": 0, "is_polar": false, "nearest_neighbours_Å": {"C–H": 1.08, "C–O": 1.36, "C–C": 1.38, "O–S": 1.49, "C–Br": 1.91}, "neighbours": {"C1, C6, C10, C12, C15 and C16": "1 H at 1.08 to 1.09 Å and 2 C at 1.38 to 1.40 Å (C–C–C 116 to 121°)", "C2 and C14": "3 H at 1.09 Å and 1 C at 1.49 Å", "C3, C7, C11 and C17": "3 C at 1.38 to 1.49 Å", "C4": "2 C at 1.38 and 1.40 Å (124° apart) and 1 Br at 1.91 Å", "C5 and C9": "1 O at 1.36 to 1.37 Å and 2 C at 1.38 to 1.44 Å", "C8": "2 C at 1.38 and 1.44 Å (107° apart) and 1 S at 1.77 Å", "C13": "3 H at 1.09 Å and 1 S at 1.81 Å", "H1, H2, H3, H4, H5, H6, H7, H8, H9, H10, H11, H12, H13, H14 and H15": "1 C at 1.08 to 1.09 Å", "O1": "2 C at 1.36 and 1.37 Å (107° apart)", "O2": "1 S at 1.49 Å", "S": "1 O at 1.49 Å and 2 C at 1.77 and 1.81 Å", "Br": "1 C at 1.91 Å"}, "lowest_mixture_of_other_formulas": [{"formula": "C", "share_of_atoms": 0.403}, {"formula": "CH4", "space_group": "I-43m", "share_of_atoms": 0.347, "formation_energy_eV_per_atom": -0.258, "structure_is_from": "the Materials Project"}, {"formula": "(H3O)Br·2H2O", "space_group": "Cc", "share_of_atoms": 0.153, "formation_energy_eV_per_atom": -0.978, "structure_is_from": "the Materials Project"}, {"formula": "(H3O)Br", "space_group": "R3m", "share_of_atoms": 0.069, "formation_energy_eV_per_atom": -0.827, "structure_is_from": "the Materials Project"}, {"formula": "S", "share_of_atoms": 0.028}], "energy_above_that_mixture_meV_per_atom": 201}, "measured": ["Measured at 173 K: a = 7.638 Å, b = 9.517 Å, c = 11.241 Å, α = 75.51°, β = 84.85° and γ = 71.63° (Choi et al., Acta Crystallographica E, 2012; COD 2237015). The relaxed volume is 5.6% smaller. In the measured cell, the relaxed fractional coordinates put every atom but H within 0.21 Å of its measured place, and every H within 0.38 Å. A measured place of H is often rough, above all where it was found with X-rays, which hardly see H and put it too near the atom that it is bonded to."], "notes_on_the_results": {"notes": ["DFT reaches this structure both by itself and after a learned potential has taken the relaxation's first steps. No distortion of lower symmetry was looked for, except any that an order of spins or orbitals brings, so the crystal may be unstable against one.", "Its volume ends 6% smaller than in the measured structure from which it began. The calculation leaves out thermal and zero-point expansion.", "The strongest bonds, judged by their lengths, form separate C₁₇H₁₅O₂SBr groups, and the shortest contact between those is H–H at 2.32 Å. Between atoms other than H it is O–Br at 3.11 Å.", "No moments survive from a start with parallel spins.", "The band gap is indirect, from a point near k = (0.47, 0.43, 0.58) to the zone-boundary point k = (0.5, 0.5, 0). At their nearest, the two edges' k-points lie 0.24 Å⁻¹ apart. The least direct gap lies at a point near k = (0.5, 0.46, 0.25). Here k is in the reciprocal axes of the conventional cell."]}, "run_times": {"relaxation_and_ground_state": ["The learned potential PET-MAD, first guess at the structure, which DFT may not use (72 atoms): 76 s on 4 vCPUs (AMD EPYC).", "r²SCAN+rVV10 single point, 2 runs (72 atoms, 18 k-points, spin-polarised): 15 to 16 s each on 16 vCPUs (AMD EPYC).", "r²SCAN+rVV10 relaxation, 5 runs (72 atoms): from 7 s (12 k-points, 2 steps) to 38 s (18 k-points, 15 steps) on 16 vCPUs (AMD EPYC), summing to 1.8 min.", "r²SCAN+rVV10 single point with band energies, 3 runs (72 atoms, 18 k-points): from 18 s (bands at 66 k-points) to 38 s (bands at 30 k-points) on 16 vCPUs, summing to 79 s.", "Together these used 63 vCPU-minutes."]}}